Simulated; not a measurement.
{"formula": "NaMgH3", "space_group": "Pnma", "property": "phonon spectrum", "method": {"name": "harmonic phonons by finite displacements in r²SCAN", "program": "The DFT code for the forces and phonopy 4.13 for the interpolation, with our own scripts for the force constants and sums", "known_error": "In our tests of r²SCAN on insulators without moments, the highest optical frequency at Γ, without any longitudinal shift, was typically 1.3% from the measured one (91 crystals) and the entropy at 298 K 1.2% (62), with nine in ten within about 6 and 4%, but one soft polar mode was 30% too low."}, "notes": ["The force constants are from frozen waves at 8 distinct wavevectors, on a superlattice that is at least 10 Å across.", "The LO–TO splitting is from Born charges and ε∞ found by perturbation theory with r²SCAN.", "The sums over the modes are given whether or not the crystal survives to each temperature, and leave out anharmonicity and thermal expansion.", "An instability between the calculated wavevectors could be missed, as could a weak one to a uniform strain.", "The Debye temperature is that of a Debye spectrum with the same mean frequency, and can lie far from the usual one, which rests on the sound waves.", "The dispersion's lines are in the reciprocal axes of the conventional cell, and run from Γ up to the wave that doubles the primitive cell. A point with * is interpolated, which is least sure for the lowest branches, and can make a real mode imaginary. At ζ = 0 the longitudinal modes have their shift for that direction.", "Wavevectors q are in the reciprocal axes of the conventional cell.", "The remaining notes are on the crystal's structure and ground state.", "The gap in r²SCAN is typically 20 to 30% too narrow, by our tests."], "values": {"has_imaginary_modes": false, "highest_frequency_cm-1": 1491, "optical_frequencies_at_gamma_cm-1": [116, 123, 124, 127, 136, 148, 158, 164, 170, 178, 182, 182, 185, 199, 214, 247, 281, 300, 305, 307, 308, 364, 390, 406, 541, 554, 574, 593, 599, 639, 654, 687, 717, 720, 732, 747, 755, 771, 831, 870, 894, 935, 947, 955, 967, 1127, 1136, 1136, 1275, 1278, 1292, 1301, 1304, 1316, 1399, 1451, 1491], "frequencies_at_zone_boundary_cm-1": {"q = (0, 1/2, 0)": [94, 94, 96, 96, 126, 126, 128, 128, 143, 143, 145, 145, 180, 180, 195, 195, 214, 214, 258, 258, 288, 288, 302, 302, 392, 392, 506, 506, 583, 583, 592, 592, 636, 636, 675, 675, 742, 742, 777, 777, 865, 865, 917, 917, 951, 951, 952, 952, 1131, 1131, 1205, 1205, 1284, 1284, 1308, 1308, 1406, 1406, 1477, 1477], "q = (0, 0, 1/2)": [96, 96, 113, 113, 118, 118, 128, 128, 136, 136, 163, 163, 187, 187, 221, 221, 234, 234, 234, 234, 268, 268, 277, 277, 477, 477, 514, 514, 526, 526, 640, 640, 662, 662, 681, 681, 714, 714, 814, 814, 854, 854, 862, 862, 958, 958, 975, 975, 1187, 1187, 1215, 1215, 1229, 1229, 1293, 1293, 1433, 1433, 1464, 1464], "q = (1/2, 0, 1/2)": [101, 101, 112, 112, 123, 123, 130, 130, 141, 141, 181, 181, 182, 182, 188, 188, 215, 215, 250, 250, 291, 291, 296, 296, 406, 406, 588, 588, 616, 616, 634, 634, 648, 648, 740, 740, 766, 766, 773, 773, 834, 834, 842, 842, 956, 956, 964, 964, 1130, 1130, 1272, 1272, 1292, 1292, 1294, 1294, 1397, 1397, 1451, 1451], "q = (1/2, 0, 0)": [102, 102, 116, 116, 118, 118, 124, 124, 143, 143, 159, 159, 186, 186, 217, 217, 238, 238, 246, 246, 269, 269, 271, 271, 506, 506, 523, 523, 524, 524, 625, 625, 661, 661, 731, 731, 732, 732, 797, 797, 857, 857, 878, 878, 910, 910, 967, 967, 1178, 1178, 1227, 1227, 1243, 1243, 1292, 1292, 1428, 1428, 1462, 1462], "q = (0, 1/2, 1/2)": [106, 106, 113, 113, 118, 118, 118, 118, 133, 133, 149, 149, 213, 213, 226, 226, 239, 239, 240, 240, 252, 252, 256, 256, 510, 510, 514, 514, 529, 529, 547, 547, 658, 658, 679, 679, 781, 781, 794, 794, 859, 859, 863, 863, 963, 963, 964, 964, 1218, 1218, 1223, 1223, 1232, 1232, 1238, 1238, 1454, 1454, 1456, 1456], "q = (1/2, 1/2, 0)": [107, 107, 107, 107, 119, 119, 119, 119, 143, 143, 143, 143, 224, 224, 224, 224, 244, 244, 244, 244, 253, 253, 253, 253, 515, 515, 515, 515, 543, 543, 543, 543, 680, 680, 680, 680, 807, 807, 807, 807, 860, 860, 860, 860, 938, 938, 938, 938, 1227, 1227, 1227, 1227, 1236, 1236, 1236, 1236, 1453, 1453, 1453, 1453], "q = (1/2, 1/2, 1/2)": [114, 114, 114, 114, 122, 122, 122, 122, 144, 144, 144, 144, 200, 200, 200, 200, 252, 252, 252, 252, 268, 268, 268, 268, 495, 495, 495, 495, 643, 643, 643, 643, 701, 701, 701, 701, 755, 755, 755, 755, 844, 844, 844, 844, 955, 955, 955, 955, 1202, 1202, 1202, 1202, 1284, 1284, 1284, 1284, 1436, 1436, 1436, 1436]}, "dispersion_cm-1": {"(ζ, 0, 0)": {"ζ = 0": [0, 0, 0, 116, 123, 127, 129, 136, 148, 158, 164, 170, 178, 182, 182, 199, 200, 214, 250, 281, 300, 306, 307, 308, 364, 390, 406, 541, 554, 574, 599, 632, 654, 687, 717, 720, 732, 747, 755, 771, 831, 849, 894, 904, 935, 947, 967, 978, 1127, 1136, 1136, 1275, 1278, 1301, 1304, 1316, 1399, 1407, 1451, 1491], "ζ = 1/4*": [60, 72, 98, 121, 121, 128, 130, 132, 137, 140, 159, 160, 178, 190, 194, 210, 213, 223, 257, 263, 278, 284, 288, 297, 419, 444, 453, 561, 562, 576, 582, 633, 647, 698, 711, 720, 732, 742, 762, 798, 831, 844, 894, 897, 920, 935, 965, 974, 1144, 1164, 1167, 1237, 1277, 1287, 1299, 1301, 1413, 1426, 1444, 1484], "ζ = 1/2": [102, 102, 116, 116, 118, 118, 124, 124, 143, 143, 159, 159, 186, 186, 217, 217, 238, 238, 246, 246, 269, 269, 271, 271, 506, 506, 523, 523, 524, 524, 625, 625, 661, 661, 731, 731, 732, 732, 797, 797, 857, 857, 878, 878, 910, 910, 967, 967, 1178, 1178, 1227, 1227, 1243, 1243, 1292, 1292, 1428, 1428, 1462, 1462]}, "(0, ζ, 0)": {"ζ = 0": [0, 0, 0, 116, 123, 124, 127, 136, 148, 158, 164, 178, 178, 182, 185, 197, 199, 214, 247, 281, 303, 305, 307, 308, 364, 390, 406, 554, 574, 593, 599, 626, 639, 654, 687, 717, 732, 747, 755, 771, 831, 870, 894, 935, 947, 947, 955, 967, 1127, 1136, 1136, 1276, 1278, 1292, 1301, 1316, 1399, 1412, 1451, 1491], "ζ = 1/4*": [52, 53, 74, 117, 120, 123, 126, 131, 146, 151, 154, 170, 178, 183, 189, 198, 201, 228, 236, 277, 294, 300, 302, 304, 375, 403, 427, 563, 580, 588, 594, 609, 629, 639, 682, 696, 737, 747, 760, 785, 838, 887, 888, 938, 940, 950, 954, 963, 1128, 1135, 1156, 1256, 1279, 1290, 1302, 1314, 1401, 1411, 1460, 1488], "ζ = 1/2": [94, 94, 96, 96, 126, 126, 128, 128, 143, 143, 145, 145, 180, 180, 195, 195, 214, 214, 258, 258, 288, 288, 302, 302, 392, 392, 506, 506, 583, 583, 592, 592, 636, 636, 675, 675, 742, 742, 777, 777, 865, 865, 917, 917, 951, 951, 952, 952, 1131, 1131, 1205, 1205, 1284, 1284, 1308, 1308, 1406, 1406, 1477, 1477]}, "(0, 0, ζ)": {"ζ = 0": [0, 0, 0, 119, 123, 124, 127, 136, 148, 158, 164, 170, 178, 182, 182, 185, 209, 214, 247, 283, 300, 305, 307, 310, 364, 390, 406, 541, 554, 574, 593, 639, 654, 675, 687, 717, 720, 747, 751, 755, 830, 870, 894, 935, 947, 955, 967, 983, 1127, 1136, 1136, 1275, 1278, 1292, 1301, 1304, 1399, 1416, 1451, 1491], "ζ = 1/4*": [59, 70, 102, 116, 123, 127, 129, 130, 139, 141, 154, 159, 175, 195, 197, 198, 203, 228, 261, 268, 279, 285, 287, 292, 413, 428, 454, 538, 549, 606, 610, 620, 629, 650, 714, 718, 722, 733, 754, 780, 831, 854, 882, 920, 950, 961, 971, 981, 1148, 1160, 1162, 1251, 1260, 1277, 1285, 1301, 1421, 1430, 1445, 1484], "ζ = 1/2": [96, 96, 113, 113, 118, 118, 128, 128, 136, 136, 163, 163, 187, 187, 221, 221, 234, 234, 234, 234, 268, 268, 277, 277, 477, 477, 514, 514, 526, 526, 640, 640, 662, 662, 681, 681, 714, 714, 814, 814, 854, 854, 862, 862, 958, 958, 975, 975, 1187, 1187, 1215, 1215, 1229, 1229, 1293, 1293, 1433, 1433, 1464, 1464]}}, "density_of_states": {"bin_width_cm-1": 100, "percent_of_modes": [2, 21, 16, 0, 4, 7, 7, 8, 7, 7, 0, 4, 9, 0, 7]}, "mean_frequency_cm-1": 623, "mean_frequency_by_element_cm-1": {"Na": 147, "Mg": 250, "H": 906}, "debye_temperature_of_the_mean_frequency_K": 1195, "widest_gap_cm-1": 144, "branch_groups": [{"branches": 24, "range_cm-1": [0, 310], "kinetic_energy_percent": {"Na": 50, "Mg": 47}}, {"branches": 24, "range_cm-1": [364, 983], "kinetic_energy_percent": {"H": 97}}, {"branches": 8, "range_cm-1": [1127, 1316], "kinetic_energy_percent": {"H": 99}}, {"branches": 4, "range_cm-1": [1397, 1491], "kinetic_energy_percent": {"H": 99}}], "zero_point_energy_meV_per_atom": 115.9, "vibrational_free_energy_meV_per_atom": {"50 K": 116, "100 K": 115, "200 K": 108, "298 K": 96, "600 K": 32, "1000 K": -99}, "vibrational_entropy_J_per_K_mol_atoms": {"50 K": 0.8, "100 K": 3.6, "200 K": 9.3, "298 K": 14.1, "600 K": 25.9, "1000 K": 36.9}, "isochoric_heat_capacity_J_per_K_mol_atoms": {"50 K": 2.2, "100 K": 6.0, "200 K": 10.4, "298 K": 13.8, "600 K": 19.9, "1000 K": 22.8}, "isochoric_specific_heat_at_298_K_J_per_g_K": 1.37, "mean_on_site_force_constant_N_per_m": {"Na": 36, "Mg": 120, "H": 55}, "rms_displacement_along_one_axis_at_298_K_Å": {"Na": 0.141, "Mg": 0.097, "H": 0.168}, "rms_displacement_along_one_axis_at_0_K_Å": {"Na": 0.075, "Mg": 0.058, "H": 0.149}, "rms_displacement_by_axis_at_298_K_Å": {"Na": {"a": 0.144, "b": 0.143, "c": 0.136}, "Mg": {"a": 0.097, "b": 0.096, "c": 0.097}, "H": {"a": 0.17, "b": 0.169, "c": 0.166}}}, "structure": {"cell": {"a": 5.414, "b": 7.604, "c": 5.333}, "sites": [["Na", "4c", 0.0317, 0.25, 0.494], ["Mg", "4a", 0, 0, 0], ["H", "4c", -0.0245, 0.25, 0.92], ["H", "8d", 0.2074, 0.5418, 0.7062]], "relaxed_in": "r²SCAN", "starting_structure": "a measured one, of the deuterated compound, from the Crystallography Open Database"}, "ground_state": {"method": "r²SCAN", "program": "dft", "energy_above_hull_meV_per_atom": 0, "magnetic_order": "none"}, "notes_on_the_results": {"notes": ["The optical frequencies at Γ are without the shift of the longitudinal modes, which takes none above the highest.", "The zone's boundary is listed only where a wave doubles the cell. The softest mode there has 67% of its kinetic energy on Na and 30% on Mg, and moves the atoms mostly along a. Na moves furthest."]}, "run_times": {"this_property": ["r²SCAN single point, 21 runs (20 atoms, 64 k-points): 12 to 19 s each on 4 vCPUs (AMD EPYC), summing to 6.0 min.", "r²SCAN single point, 60 runs (40 atoms, 32 k-points): 6 to 17 s each on 16 vCPUs (AMD EPYC), summing to 10 min.", "r²SCAN DFPT permittivity and Born charges with their ground state (20 atoms, 36 k-points, further k-points of its own for the field's response): 11 s on 16 vCPUs (AMD EPYC).", "phonopy, phonon spectrum and thermal properties from given force constants (20 atoms): 4 s on 4 vCPUs (AMD EPYC).", "phonopy, phonon density of states from given force constants (20 atoms): 2 s on 4 vCPUs (AMD EPYC).", "phonopy, phonon dispersion from given force constants (20 atoms): 2 s on 4 vCPUs (AMD EPYC).", "Together these used 3.2 vCPU-hours."]}}